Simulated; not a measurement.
{"material": "amorphous Hf₅₉Zr₄₁ oxynitride with 39% N", "nominal_atomic_percent": {"Hf": 22.07, "N": 24.41, "O": 38.18, "Zr": 15.33}, "how_its_cells_were_made": "The learned potential PET-MAD-S 1.6 cooled 6 melts of about 98 atoms (starting temperature 4300 to 4500 K) at 97 to 850 K/ps, with its pressure corrected to DFT's, to 45% of their starting temperature, and then to 300 K in a few ps. VASP, in r²SCAN+rVV10 without spin, then relaxed each glass's atoms and volume at 0 K. Springs kept the hot anions from pairing. So fast a quench leaves more disorder than a real glass has, and the composition may really crystallise or unmix.", "cell": "Number 4 of 6. One cell's values scatter about the glass's.", "atoms_in_the_cell": {"Hf": 22, "N": 24, "O": 38, "Zr": 15}, "structure": {"method": "A learned potential's quench, last relaxed in r²SCAN+rVV10 by our DFT code.", "cubic_cell_side_angstrom": 10.852, "positions_angstrom": {"Hf": [[5.87, 7.8, 2.05], [9.97, 3.62, 2.23], [9.64, 4.04, 5.6], [4.23, 4.72, 7.3], [6.8, 10.49, 6.8], [6.26, 3.19, 1.93], [1.99, 3.91, 4.85], [0.34, 1.27, 0.54], [4.87, 2.52, 4.83], [2.95, 8.69, 2.11], [3.41, 1.28, 2.0], [10.72, 8.86, 1.94], [3.29, 7.05, 5.08], [0.32, 6.28, 3.79], [8.88, 1.07, 3.61], [1.05, 5.52, 7.5], [6.73, 2.72, 7.59], [3.84, 5.15, 1.97], [0.35, 8.62, 9.74], [6.4, 5.31, 9.81], [6.37, 5.48, 4.85], [6.19, 0.11, 1.93]], "N": [[6.97, 6.94, 0.41], [7.07, 6.76, 3.26], [6.35, 0.95, 8.62], [6.89, 10.14, 0.08], [4.72, 6.21, 8.86], [2.67, 2.1, 3.95], [10.71, 1.63, 2.5], [10.62, 6.11, 5.98], [10.75, 3.31, 0.19], [7.33, 8.27, 6.15], [5.84, 3.94, 6.18], [10.61, 5.63, 1.73], [1.32, 6.84, 9.18], [7.43, 6.66, 8.5], [2.61, 5.41, 6.19], [0.15, 4.21, 3.97], [4.06, 7.15, 1.17], [2.54, 3.83, 8.71], [7.73, 1.53, 1.79], [5.17, 1.58, 0.3], [5.31, 4.47, 0.58], [5.0, 6.49, 5.97], [5.23, 1.56, 3.05], [5.23, 4.29, 3.47]], "O": [[4.86, 9.6, 6.75], [9.68, 10.04, 3.12], [1.97, 10.55, 2.58], [0.22, 1.58, 8.21], [2.38, 8.26, 6.26], [9.45, 1.23, 10.16], [8.06, 4.37, 1.74], [1.61, 8.25, 0.62], [6.44, 9.24, 8.65], [2.6, 5.21, 0.23], [3.39, 2.91, 6.25], [0.7, 3.53, 6.48], [10.4, 4.88, 8.85], [2.31, 1.42, 0.19], [8.73, 3.03, 7.15], [4.3, 10.1, 1.48], [8.63, 0.03, 7.54], [0.98, 9.77, 8.29], [1.79, 0.29, 6.14], [8.65, 3.05, 4.06], [10.28, 1.01, 5.22], [7.73, 3.35, 9.56], [4.25, 8.08, 3.57], [6.04, 1.4, 6.06], [9.59, 7.5, 3.24], [3.7, 8.95, 9.2], [10.84, 10.13, 0.34], [3.22, 3.27, 1.6], [5.3, 3.64, 8.81], [9.87, 8.91, 5.85], [1.33, 8.04, 3.28], [3.41, 0.77, 8.48], [6.86, 9.36, 2.86], [9.5, 8.38, 8.69], [2.44, 5.63, 3.59], [8.2, 5.48, 5.72], [7.73, 10.73, 4.85], [9.54, 7.93, 0.51]], "Zr": [[5.73, 7.65, 7.56], [3.27, 7.08, 10.06], [7.81, 8.38, 9.97], [5.02, 10.7, 9.68], [9.77, 2.96, 9.01], [8.51, 6.36, 1.74], [8.23, 8.77, 4.35], [2.91, 9.83, 7.34], [3.82, 3.17, 10.39], [0.63, 5.2, 10.72], [1.17, 0.78, 4.12], [2.09, 2.14, 7.69], [10.41, 10.59, 6.89], [8.92, 7.19, 6.98], [7.53, 1.25, 10.45]]}}, "density": {"method": "The volume that VASP's r²SCAN+rVV10 gave after the learned potential's quench.", "known_error": "It was 4% from the measured density (root mean square) in 45 oxide glasses and dense films.", "g_per_cm3": 8.11}, "thermal_conductivity": {"method": "Calculated by the harmonic theory of Allen and Feldman, in r²SCAN+rVV10 without spin, by our plane-wave PAW DFT code. That relaxed the cell's atoms again at its volume, to 0.003 eV/Å, and found its force constants by perturbation theory, at 500 eV and Γ. They were interpolated to 4×4×4 wavevectors, with the long-ranged forces of the Born charges. A mode's diffusivity sums its couplings to the others by the heat flux, and we gave that sum's delta function a Gaussian's standard deviation of 1.1 meV, which is four spacings of the lower half of the modes. The modes have Bose–Einstein statistics, and the structure is frozen at every temperature. Anharmonicity, the long free paths of sound waves, any electrons' heat and a film's interfaces are left out.", "known_error": "It usually reads low, and it failed its check on films. For about 55 bulk oxide glasses at room temperature, it gave a median 0.8 of the measured value, and 0.65 to 1.1 for eight in ten. About a quarter of those were measured as diffusivities, which we multiplied by our own heat capacities. For 19 oxide and nitride films the median was 0.8 too, but that range was 0.5 to 1.6, and it predicted the changes between one laboratory's films no better than assuming none. In–Zn and In–Ga–Zn oxides read 0.45 to 0.75, and no oxide of Hf or Zr could be checked. Other temperatures are nearly unchecked, and the cold values can be much lower still, as Si₃N₄'s was at 100 K.", "at_300_k_w_per_m_k": 0.853, "along_x_y_and_z_at_300_k_w_per_m_k": [0.848, 0.853, 0.859], "by_temperature_w_per_m_k": {"100 K": 0.421, "150 K": 0.58, "200 K": 0.701, "250 K": 0.79, "300 K": 0.853, "400 K": 0.933, "500 K": 0.978, "600 K": 1.0}}, "dielectric_response": {"method": "Perturbation theory in r²SCAN+rVV10 by our DFT code, on a shifted 2×2×2 mesh, with the ions' part from the harmonic modes at Γ. One soft mode can dominate that part in a cell.", "known_error": "These weren't themselves checked against measurements. In 356 oxide cells both constants were a median 2% above those of a method in VASP, whose static constant erred by about 25% against measured oxides. That one was 1.6 to 1.8 times too high for five of nine films with much La or Zr, and only 0.4 to 0.6 of the four highest measured constants, those of Nb₂O₅, SrTa₂O₆, LaLuO₃ and a bismuth borate.", "electronic_dielectric_constant": 5.81, "static_dielectric_constant": 24.8, "mean_born_charges_e": {"Hf": 4.93, "N": -3.36, "O": -2.73, "Zr": 5.06}}, "notes_on_the_results": {"remarks": ["2 of the 6 melts showed Bragg peaks at first, and ended amorphous only when cooled again, faster."]}, "run_times": ["r²SCAN+rVV10 relaxation, perturbation theory with a field and Allen–Feldman sums in our DFT code (99 atoms): 777 s on 16 vCPUs (AMD EPYC)."]}